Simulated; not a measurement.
{"formula": "Y2MgSe3", "space_group": "I4/mmm", "property": "Bader charges", "method": {"name": "r²SCAN, with Bader's analysis of the density", "program": "our DFT code", "known_error": "In our tests on over 100 crystals, our DFT code's and VASP's mean charges of an element differed by 0.01 e in the median, and by about 0.3 e at most, in perchlorates, where our DFT code's match a calculation with all the electrons."}, "notes": ["Sites are numbered by element in the order of the structure's list, and are given only where an element's atoms differ by 0.05 e or more.", "A Bader charge is not an oxidation state: in a salt it's usually smaller, and in an alloy it also counts how the atoms share the space.", "Our own script averages the atoms' charges, and gives any maximum of the density on a bond between two like atoms of a non-metal or metalloid to those atoms.", "Electrons between the atoms, as in an electride, count as an atom's unless the density has a maximum there."], "structure": {"cell": {"a": 3.992, "c": 17.302}, "sites": [["Y", "4e", 0, 0, 0.3243], ["Mg", "2a", 0, 0, 0], ["Se", "2b", 0, 0, 0.5], ["Se", "4e", 0, 0, 0.1558]], "relaxed_in": "r²SCAN", "starting_structure": "a calculated one from the Alexandria database"}, "values": {"mean_charges_e": {"Y": 1.66, "Mg": 1.68, "Se": -1.67}, "charges_of_unlike_sites_e": {"Se1": -1.6, "Se2": -1.7}, "mean_basin_volumes_Å3": {"Y": 16.2, "Mg": 6.4, "Se": 33.0}}, "ground_state": {"method": "r²SCAN", "program": "our DFT code", "energy_above_hull_meV_per_atom": 68, "magnetic_order": "none"}, "run_times": {"this_property": ["Our DFT code, r²SCAN single point with Bader charges (6 atoms, 675 k-points): 16 s on 4 vCPUs (AMD EPYC)."]}}